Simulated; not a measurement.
{"material": "HfO2 with Sc on 3.12% of the cation sites and F on 1.56% of the anion sites, stress-free", "series": ["Fluorite oxides with 1 Sc on cation sites and 1 F on anion sites, in a cell of 32 formula units, stress-free: the host changes", "HfO2 with 1 X on cation sites and 1 F on anion sites, in a cell of 32 formula units, stress-free: the element X changes", "HfO2 with 1 Sc on cation sites and 1 X on anion sites, in a cell of 32 formula units, stress-free: the element X changes", "HfO2 with n Sc on cation sites and n F on anion sites, in a cell of 32 formula units, stress-free: the number n changes"], "method": "Plane-wave PAW DFT in our DFT code, with static nuclei, in a neutral periodic cell of 32 formula units, Hf31ScO63F. Structures were searched with the learned potential PET-MAD, which also proposed the steps, and relaxed on r²SCAN+rVV10's forces at the k-point (¼, ¼, ¼). Values in r²SCAN, PBEsol and LDA are each relaxed again in that functional, on its own lattice, and HSE06's are single points on the r²SCAN+rVV10 structures. Energies, gaps and charges are taken on four k-points that include Γ, after a search for lower electronic states, which also tries spin in the main method, and in the others if the gap is narrow. A gap is between the last filled and the first empty level there, a defect's included. The smooth cutoff is centred at 570 eV, or 510 eV in HSE06. The cell's edges are free and its angles held. The polar phase's long axis is a, its polar and spacer layers alternate along b, and its polar axis is c. Space groups are those of the pure oxides. The starting state was tested for a plateau by relaxing its atoms further, towards 0.001 eV/Å, and then its cell if they moved, and any fall of over 0.5 meV per formula unit was kept. The reversed states and any minimum on a route weren't tested so. The cations are in one fixed quasi-random arrangement. Coordinations are Hoppe's effective ones, with their weighted bond lengths. The dopants' and vacancies' sites aren't searched again in the reversed state, so it can differ in energy. Uniform reversal is a climbing elastic band on which the rows of anions along c are held in step, as is the ions' net shift along a and b. The atoms are otherwise free. A barrier is its top over the starting state. That top wasn't tested for a second unstable direction, so a lower way may lie beside it. The polarisation is half the charge that a reversal moves along c, by Berry phases. Those phases, and the images' and the reversed state's energies, are at (¼, ¼, ¼). The steepest slope is the field along c at which the band's own path would run downhill throughout. Nothing is relaxed in a field, so it only estimates the intrinsic coercive field. Real films switch by nuclei and moving walls, at lower fields. The free path holds no atoms, and its barrier depends on the cell's size. It was searched with PET-MAD, on which its way between the saddles rests. The other methods have only the saddle that is highest in the main one.", "known_errors": ["The checks against measurements give mean differences, for r²SCAN+rVV10 unless another method is named. Our marks were set beforehand. A value's is in brackets, and changes between compositions or stresses have to be within 50% of their size, with 80% going the right way.", "The polarisation by the tetragonal route, against spontaneous ones inferred from Y-doped HfO2 films: 12% off on 3 values (mark 20%). This met our marks.", "That polarisation, against √3 times the remanent one of (111) HfO2 films with Ce, Y or Zr: 2.1 times as large on 5 values (mark 20%); the changes are 46% off; 2 of 2 go the right way. This missed our marks. A remanent value counts only the part of a film that is polar and switches.", "The steepest slope of a uniform reversal's energy against its polarisation, on the route where it's least, against the coercive fields along c of (111) HfO2 films with Ce, Y or Zr: 7.7 times as large on 5 values (mark 50%). This missed our marks. Films switch by nuclei and moving walls.", "Barriers have no measured values. Other dopants weren't checked, nor the effects of vacancies or strain.", "VASP's r²SCAN+rVV10 differs by 4% on 22 barriers (of 74 meV per formula unit on average).", "In undoped crystals, on 24 barriers (of 106 meV per formula unit on average), the differences from the RPA are 5% for r²SCAN+rVV10, 7% for r²SCAN, 5% for PBEsol, 9% for LDA and 12% for HSE06.", "The free path is searched twice, the second time harder, and the lower sound one is kept. ", "Our DFT code warns that the Berry phases' mesh is coarse, but 2×2×4 k-points changed 15 polarisations by 0.3% at most.", "Another quasi-random arrangement of the dopants changed 48 uniform barriers by 11% on average, and 37 meV per formula unit at most."], "starting_state": {"r²SCAN+rVV10": {"a_b_c_A": [5.23, 5.018, 5.046], "volume_per_cation_site_A3": 33.11, "by_element": {"Sc": {"coordination": 6.9, "bond_A": 2.145, "bader_charge_e": 2.14}, "Hf": {"coordination": 6.8, "bond_A": 2.131, "bader_charge_e": 2.73}, "O": {"coordination": 3.4, "bond_A": 2.129, "bader_charge_e": -1.37}, "F": {"coordination": 2.9, "bond_A": 2.204, "bader_charge_e": -0.82}}, "mean_anion_shifts_from_fluorite_A": {"tetragonal_along_a": 0.35, "polar_along_c": 0.285, "antipolar_along_c": 0.286}}, "gap_eV": {"r²SCAN+rVV10": 4.92, "HSE06": 6.11}}, "uniform_reversal": {"by the tetragonal structure": {"motion": "The threefold oxygens go back through their fluorite sites, and the same layers end polar.", "barrier_meV_per_formula_unit": {"r²SCAN+rVV10": 86.3, "r²SCAN": 91.3, "PBEsol": 80.3, "LDA": 78.7, "HSE06": 81.1}, "polarisation_uC_per_cm2": {"r²SCAN+rVV10": 52.6, "r²SCAN": 50.9, "PBEsol": 53.1, "LDA": 55.4}, "steepest_slope_as_a_field_there_and_back_MV_per_cm": {"r²SCAN+rVV10": [19.9, 19.0], "r²SCAN": [22.4, 20.8], "PBEsol": [18.6, 17.6], "LDA": [19.4, 18.6]}, "reversed_state's_energy_meV_per_formula_unit": {"r²SCAN+rVV10": 3.6, "r²SCAN": 3.5, "PBEsol": 3.3, "LDA": 3.5}, "r²SCAN+rVV10": {"tetragonal_minimum": "yes", "anions'_mean_travel_against_the_cations_A": 0.568, "effective_charge_of_an_anion_over_that_travel_e": -1.91, "images": {"charge_switched_uC_per_cm2": [0.0, 6.9, 13.6, 20.6, 28.5, 36.4, 52.0, 68.0, 76.4, 84.4, 91.4, 98.2, 105.1], "energy_meV_per_formula_unit": [0.0, 10.1, 34.3, 62.1, 81.4, 86.3, 83.2, 85.9, 81.6, 63.7, 37.2, 13.7, 3.6], "largest_force_left_eV_per_A": 0.03}}, "top": {"r²SCAN+rVV10": {"a_b_c_A": [5.191, 5.051, 5.054], "volume_per_cation_site_A3": 33.13, "by_element": {"Sc": {"coordination": 6.1, "bond_A": 2.125, "bader_charge_e": 2.14}, "Hf": {"coordination": 6.4, "bond_A": 2.129, "bader_charge_e": 2.74}, "O": {"coordination": 3.2, "bond_A": 2.128, "bader_charge_e": -1.37}, "F": {"coordination": 2.7, "bond_A": 2.186, "bader_charge_e": -0.82}}, "mean_anion_shifts_from_fluorite_A": {"tetragonal_along_a": 0.284, "polar_along_c": 0.08, "antipolar_along_c": 0.048}}, "gap_eV": {"r²SCAN+rVV10": 5.21, "HSE06": 6.39}}}, "with the layers changing roles": {"motion": "The spacer layers turn polar as the polar ones turn into spacers. Halfway is the Pbcn structure, or the tetragonal one where the antipolar shift vanishes.", "barrier_meV_per_formula_unit": {"r²SCAN+rVV10": 98.0, "r²SCAN": 71.4, "PBEsol": 94.8, "LDA": 138.8, "HSE06": 58.4}, "HSE06_along_the_band": {"about": "The r²SCAN+rVV10 top is image 8, where the start is 0. HSE06 was run on each inner image whose r²SCAN+rVV10 energy over the start is positive and exceeds 80% of HSE06's at that top, and its highest counts as its top. Its own path wasn't relaxed.", "energy_by_image_meV_per_formula_unit": {"2": 36.4, "3": 52.6, "4": 49.6, "5": 21.1, "6": 0.3, "7": 23.1, "8": 54.9, "9": 58.4, "10": 46.0}}, "another_way": "In r²SCAN+rVV10 this band keeps an antipolar shift halfway, as the Pbcn structure does. A second band to the same state, begun by the tetragonal structure, has a barrier of 91.0 meV per formula unit. So this route's other values aren't for the lowest way to that state.", "polarisation_uC_per_cm2": {"r²SCAN+rVV10": 52.8, "r²SCAN": 51.1, "PBEsol": 53.3, "LDA": 55.8}, "steepest_slope_as_a_field_there_and_back_MV_per_cm": {"r²SCAN+rVV10": [17.9, 15.8], "r²SCAN": [19.4, 18.7], "PBEsol": [17.2, 15.1], "LDA": [23.0, 20.7]}, "reversed_state's_energy_meV_per_formula_unit": {"r²SCAN+rVV10": 16.3, "r²SCAN": 15.9, "PBEsol": 16.4, "LDA": 17.2}, "antipolar_shift_near_halfway_A": {"r²SCAN+rVV10": 0.4, "r²SCAN": 0.41, "PBEsol": 0.4, "LDA": 0.39}, "r²SCAN+rVV10": {"anions'_mean_travel_against_the_cations_A": 0.566, "effective_charge_of_an_anion_over_that_travel_e": -1.93, "images": {"charge_switched_uC_per_cm2": [0.0, 10.5, 21.8, 31.4, 38.4, 47.6, 52.9, 58.5, 68.6, 75.3, 84.5, 95.4, 105.7], "energy_meV_per_formula_unit": [0.0, 18.0, 58.3, 86.9, 94.5, 81.5, 70.4, 82.9, 98.1, 91.6, 67.6, 32.6, 16.3], "largest_force_left_eV_per_A": 0.04}}, "top": {"r²SCAN+rVV10": {"a_b_c_A": [5.498, 4.997, 5.117], "volume_per_cation_site_A3": 35.14, "by_element": {"Sc": {"coordination": 5.9, "bond_A": 2.094, "bader_charge_e": 2.15}, "Hf": {"coordination": 5.8, "bond_A": 2.085, "bader_charge_e": 2.74}, "O": {"coordination": 2.9, "bond_A": 2.085, "bader_charge_e": -1.37}, "F": {"coordination": 2.8, "bond_A": 2.19, "bader_charge_e": -0.82}}, "mean_anion_shifts_from_fluorite_A": {"tetragonal_along_a": 0.476, "polar_along_c": -0.094, "antipolar_along_c": 0.309}}, "gap_eV": {"r²SCAN+rVV10": 5.57, "HSE06": 6.81}}}, "across the cation planes": {"motion": "The threefold oxygens go on through a plane of cations, by the Pbcm structure. That moves charge the opposite way to the other two routes.", "barrier_meV_per_formula_unit": {"r²SCAN+rVV10": 163.1, "r²SCAN": 176.3, "PBEsol": 165.3, "LDA": 162.2, "HSE06": 193.7}, "polarisation_uC_per_cm2": {"r²SCAN+rVV10": 67.3, "r²SCAN": 68.3, "PBEsol": 66.9, "LDA": 66.6}, "steepest_slope_as_a_field_there_and_back_MV_per_cm": {"r²SCAN+rVV10": [17.2, 17.2], "r²SCAN": [18.0, 18.0], "PBEsol": [17.5, 17.6], "LDA": [18.0, 18.0]}, "reversed_state's_energy_meV_per_formula_unit": {"r²SCAN+rVV10": 0.0, "r²SCAN": 0.0, "PBEsol": 0.0, "LDA": 0.0}, "r²SCAN+rVV10": {"anions'_mean_travel_against_the_cations_A": 0.692, "effective_charge_of_an_anion_over_that_travel_e": -2.01, "images": {"charge_switched_uC_per_cm2": [0.0, 8.2, 19.3, 33.8, 50.1, 67.2, 84.5, 100.7, 115.2, 126.4, 134.6], "energy_meV_per_formula_unit": [0.0, 10.8, 45.0, 96.2, 143.5, 163.0, 143.2, 95.9, 44.6, 10.5, 0.0], "largest_force_left_eV_per_A": 0.05}}, "top": {"r²SCAN+rVV10": {"a_b_c_A": [5.261, 4.973, 4.941], "volume_per_cation_site_A3": 32.32, "by_element": {"Sc": {"coordination": 6.0, "bond_A": 2.097, "bader_charge_e": 2.13}, "Hf": {"coordination": 6.1, "bond_A": 2.111, "bader_charge_e": 2.72}, "O": {"coordination": 3.1, "bond_A": 2.097, "bader_charge_e": -1.36}, "F": {"coordination": 2.1, "bond_A": 2.138, "bader_charge_e": -0.82}}, "mean_anion_shifts_from_fluorite_A": {"tetragonal_along_a": 0.368, "polar_along_c": 0.618, "antipolar_along_c": 0.618}}, "gap_eV": {"r²SCAN+rVV10": 4.89, "HSE06": 5.88}}}}, "easiest_uniform_route": {"r²SCAN+rVV10": "by the tetragonal structure", "r²SCAN": "with the layers changing roles", "PBEsol": "by the tetragonal structure", "HSE06": "with the layers changing roles", "note": "r²SCAN+rVV10 counts the second band with the layers changing roles. The other methods have only the first bands."}, "lowest_free_path_found": {"search": "PET-MAD relaxed 14 paths, towards 3 reversed states. The one that was kept, by its r²SCAN+rVV10 top, began as the route across the cation planes, taken by single rows of oxygen. It has 5 high summits in PET-MAD, of which r²SCAN+rVV10 refined 1. No path began from the second, lower band with the layers changing roles, which might have led to a lower one.", "barrier_meV_per_formula_unit": {"r²SCAN+rVV10": 59.1, "r²SCAN": 63.3, "PBEsol": 57.8, "LDA": 57.7}, "PET-MAD": {"deepest_well_on_the_way_under_both_polar_states_meV_per_formula_unit": 13}, "r²SCAN+rVV10": {"barrier_eV_per_cell": 1.89, "barrier_over_the_lowest_uniform_one": 0.68, "rows_of_oxygen_at_the_top": {"under a fifth of the way": 5, "on their way": 3, "over four fifths of the way": 0}}, "top": {"r²SCAN+rVV10": {"a_b_c_A": [5.224, 4.992, 5.041], "volume_per_cation_site_A3": 32.86, "by_element": {"Sc": {"coordination": 6.9, "bond_A": 2.147, "bader_charge_e": 2.14}, "Hf": {"coordination": 6.7, "bond_A": 2.129, "bader_charge_e": 2.73}, "O": {"coordination": 3.4, "bond_A": 2.125, "bader_charge_e": -1.36}, "F": {"coordination": 2.9, "bond_A": 2.218, "bader_charge_e": -0.82}}, "mean_anion_shifts_from_fluorite_A": {"tetragonal_along_a": 0.351, "polar_along_c": 0.446, "antipolar_along_c": 0.45}}, "gap_eV": {"r²SCAN+rVV10": 4.97, "HSE06": 6.13}}}, "changes": {"from": "HfO2, stress-free", "the barrier to uniform reversal by the tetragonal structure, in meV per formula unit": {"r²SCAN+rVV10": 0.7, "r²SCAN": 6.7, "PBEsol": 0.5, "LDA": -0.2, "HSE06": 0.9, "methods_agree_on_the_sign": "too close to tell"}, "the barrier to uniform reversal with the layers changing roles, in meV per formula unit": {"r²SCAN+rVV10": 5.2, "r²SCAN": 5.9, "PBEsol": 4.5, "LDA": 4.2, "HSE06": 6.4, "methods_agree_on_the_sign": "yes"}, "the barrier to uniform reversal across the cation planes, in meV per formula unit": {"r²SCAN+rVV10": -4.6, "r²SCAN": -5.7, "PBEsol": -5.2, "LDA": -4.0, "HSE06": -6.4, "methods_agree_on_the_sign": "yes"}, "the barrier on the lowest free path found, in meV per formula unit": {"r²SCAN+rVV10": -1.8, "r²SCAN": -2.1, "PBEsol": -2.2, "LDA": -2.0, "methods_agree_on_the_sign": "too close to tell"}, "the polarisation that reverses by the tetragonal structure, in μC/cm²": {"r²SCAN+rVV10": -1.3, "r²SCAN": -1.3, "PBEsol": -1.3, "LDA": -1.5, "methods_agree_on_the_sign": "yes"}, "the polarisation that reverses across the cation planes, in μC/cm²": {"r²SCAN+rVV10": -0.9, "r²SCAN": -1.0, "PBEsol": -0.8, "LDA": -0.8, "methods_agree_on_the_sign": "yes"}}, "r²SCAN+rVV10_structure_at_the_top_by_the_tetragonal_structure": {"cell_A": [[10.382, 0.0, 0.0], [0.0, 10.101, 0.0], [0.0, 0.0, 10.108]], "fractional_positions": {"Sc": "0.0094 0.0129 0.0238", "Hf": "0.0031 0.0042 0.5131; 0.9965 0.2494 0.2636; 0.9971 0.2472 0.7677; 0.0023 0.5019 0.0161; 0.0039 0.5005 0.5112; 0.9984 0.7535 0.2607; 0.0029 0.7442 0.7578; 0.2478 0.9994 0.2599; 0.2456 0.0008 0.7631; 0.2552 0.2440 0.0102; 0.2523 0.2475 0.5128; 0.2451 0.5013 0.2616; 0.2440 0.4995 0.7651; 0.2537 0.7502 0.0121; 0.2519 0.7511 0.5123; 0.5092 0.0001 0.0125; 0.5034 0.0010 0.5123; 0.4933 0.2474 0.2626; 0.4946 0.2490 0.7603; 0.5024 0.4989 0.0135; 0.5013 0.5009 0.5134; 0.4943 0.7453 0.2642; 0.4959 0.7459 0.7611; 0.7475 0.0014 0.2636; 0.7441 0.0088 0.7607; 0.7534 0.2483 0.0140; 0.7532 0.2509 0.5132; 0.7472 0.4992 0.2668; 0.7484 0.5028 0.7661; 0.7483 0.7455 0.0227; 0.7553 0.7493 0.5161", "O": "0.1485 0.1340 0.1452; 0.1000 0.1335 0.3943; 0.1471 0.1295 0.6423; 0.1068 0.1301 0.8922; 0.0923 0.3868 0.1542; 0.1548 0.3849 0.4024; 0.0924 0.3833 0.6520; 0.1545 0.3803 0.9025; 0.1482 0.6308 0.1391; 0.0997 0.6319 0.3903; 0.1483 0.6315 0.6421; 0.0994 0.6247 0.8891; 0.1006 0.8826 0.1474; 0.1551 0.8844 0.3974; 0.0956 0.8807 0.6437; 0.1578 0.8735 0.8899; 0.3992 0.1171 0.1392; 0.3497 0.1197 0.3896; 0.3973 0.1207 0.6386; 0.3547 0.1158 0.8898; 0.3423 0.3645 0.1509; 0.4041 0.3666 0.4010; 0.3428 0.3664 0.6513; 0.4046 0.3645 0.9009; 0.3980 0.6163 0.1428; 0.3493 0.6203 0.3911; 0.3973 0.6190 0.6409; 0.3498 0.6175 0.8916; 0.3477 0.8650 0.1500; 0.4051 0.8672 0.3999; 0.3454 0.8670 0.6498; 0.4122 0.8639 0.9024; 0.6485 0.1262 0.1384; 0.6000 0.1301 0.3887; 0.6458 0.1342 0.6386; 0.6023 0.1328 0.8885; 0.5938 0.3790 0.1502; 0.6531 0.3834 0.4015; 0.5933 0.3866 0.6525; 0.6559 0.3866 0.9028; 0.6464 0.6263 0.1460; 0.6001 0.6322 0.3960; 0.6495 0.6341 0.6463; 0.5990 0.6344 0.8971; 0.5970 0.8778 0.1522; 0.6574 0.8856 0.4057; 0.5935 0.8879 0.6562; 0.6697 0.8905 0.9080; 0.8961 0.1239 0.1454; 0.8503 0.1194 0.3946; 0.8973 0.1195 0.6434; 0.8530 0.1222 0.8911; 0.8446 0.3706 0.1487; 0.9025 0.3685 0.3992; 0.8428 0.3675 0.6509; 0.9036 0.3728 0.8985; 0.8972 0.6230 0.1405; 0.8496 0.6200 0.3921; 0.9005 0.6189 0.6395; 0.8500 0.6317 0.8887; 0.8470 0.8681 0.1505; 0.9061 0.8671 0.4025; 0.8452 0.8649 0.6605", "F": "0.9174 0.8696 0.9041"}}, "run_times": ["tighter r²SCAN+rVV10 relaxations of the phases in our DFT code, 5 runs (96 atoms): 72 to 173 s each on 8 vCPUs (AMD EPYC, Intel Xeon).", "one route's r²SCAN+rVV10 relaxations and elastic bands in our DFT code, with starts and steps from PET-MAD, 4 runs (96 atoms): 969 to 3,212 s each on 8 vCPUs (AMD EPYC, Intel Xeon).", "a search for paths with PET-MAD, and its r²SCAN+rVV10 saddles in our DFT code, 2 runs (96 atoms): 926 to 1,509 s each on 16 vCPUs (Intel Xeon, Intel Xeon 6975P-C).", "r²SCAN+rVV10 single points in our DFT code, with a search for lower electronic states and Bader charges (96 atoms): 2,019 s on 8 vCPUs (Intel Xeon).", "the phases, bands and saddle relaxed again in r²SCAN, in our DFT code, with steps from PET-MAD (96 atoms): 2,790 s on 8 vCPUs (Intel Xeon).", "tighter r²SCAN relaxations of the phases in our DFT code (96 atoms): 659 s on 8 vCPUs (Intel Xeon).", "r²SCAN single points in our DFT code, with a search for lower electronic states (96 atoms): 1,267 s on 8 vCPUs (Intel Xeon).", "the phases, bands and saddle relaxed again in PBEsol, in our DFT code, with steps from PET-MAD (96 atoms): 2,007 s on 8 vCPUs (Intel Xeon).", "tighter PBEsol relaxations of the phases in our DFT code (96 atoms): 226 s on 8 vCPUs (AMD EPYC).", "PBEsol single points in our DFT code, with a search for lower electronic states (96 atoms): 256 s on 8 vCPUs (Intel Xeon).", "the phases, bands and saddle relaxed again in LDA, in our DFT code, with steps from PET-MAD (96 atoms): 1,933 s on 8 vCPUs (Intel Xeon).", "tighter LDA relaxations of the phases in our DFT code (96 atoms): 604 s on 8 vCPUs (Intel Xeon).", "LDA single points in our DFT code, with a search for lower electronic states (96 atoms): 216 s on 8 vCPUs (Intel Xeon).", "HSE06 single points in our DFT code, with a search for lower electronic states (96 atoms): 3,618 s on 16 vCPUs (AMD EPYC).", "r²SCAN+rVV10 single points in our DFT code, with a search for lower electronic states and Berry phases (96 atoms): 1,341 s on 16 vCPUs (AMD EPYC).", "r²SCAN single points in our DFT code, with a search for lower electronic states and Berry phases (96 atoms): 3,047 s on 8 vCPUs (Intel Xeon).", "PBEsol single points in our DFT code, with a search for lower electronic states and Berry phases (96 atoms): 929 s on 8 vCPUs (Intel Xeon).", "LDA single points in our DFT code, with a search for lower electronic states and Berry phases (96 atoms): 821 s on 8 vCPUs (Intel Xeon).", "r²SCAN+rVV10 single points in our DFT code, with a search for lower electronic states (96 atoms): 233 s on 16 vCPUs (Intel Xeon).", "HSE06 single points in our DFT code, with a search for lower electronic states (96 atoms): 82 s on one H100."]}